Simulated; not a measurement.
{"title": "an adsorbed TaOF taking F from the terrace, and leaving as TaOF₂, on Ta(110) with 9 F on the cell's terrace", "sort": "a metal adatom's uptake of a ligand, and its desorption", "process": "chemical etching, by neutral molecules or atoms in a vacuum, with no ions, light or solvent", "equation": "*TaOF + *F → TaOF₂(g)", "notation": "A star marks an atom or group that is bound to the metal, and (g) one molecule in the gas. The adatom is written with every ligand that touches it, whether or not that also touches the terrace.", "surface": "Ta(110), with one Ta adatom as *TaOF, and 9 further F on the terrace in each cell (7.3 per nm²). A learned potential relaxed 240 arrangements, and DFT 3 of the lowest that have just those ligands on the adatom, a further F near it and a whole terrace. The lowest that kept those ligands and the terrace in DFT began the search for paths. But the energies count from a form that r²SCAN+rVV10 puts about 0.09 eV lower. It came from a later check, which compared the minima that DFT had already met with any new ones that a learned potential proposed and DFT relaxed, with the further F at any distance. Another may be lower still.", "series": [{"series": "A metal's adatom takes a ligand from the terrace and desorbs (the element that it takes: F; the atoms of that element that it already has: 1; its other ligands, which are O atoms: 1; the atoms of that element on the cell's terrace: 9)", "what_changes": "the metal and its face", "here": "Ta on Ta(110)"}, {"series": "A metal's adatom takes a ligand from the terrace and desorbs (the metal and its face: Ta on Ta(110); the element that it takes: F; its other ligands, which are O atoms: 1; the atoms of that element on the cell's terrace: 9)", "what_changes": "the atoms of that element that it already has", "here": 1}, {"series": "A metal's adatom takes a ligand from the terrace and desorbs (the metal and its face: Ta on Ta(110); the element that it takes: F; the atoms of that element that it already has: 1; its other ligands, which are O atoms: 1)", "what_changes": "the atoms of that element on the cell's terrace", "here": 9}], "method": {"slab": "The slab was cut from the bulk crystal, with 4 atomic layers. The lowest 2 are held at the bulk's places. For this record DFT relaxed all but the 32 held atoms of the slab's 76 (Ta₆₅OF₁₀), in a periodic cell of 11.41 by 11.41 Å at 109° (1.23 nm²) that is 22.5 Å high.", "dft": "Plane-wave PAW DFT, with a cutoff of 570 eV (around which the plane waves fade out), a 3×3 mesh of k-points shifted from Γ by 0.5 and 0.5 of a step, Gaussian smearing of 0.2 eV and a dipole correction. Each gas is one molecule in a box, at the same cutoff. Structures were converged on r²SCAN+rVV10's own forces, to 0.03 eV/Å unless a doubt says otherwise, by our optimiser, in which a learned potential only chooses the next point. Each energy is then a single point with a search for lower electronic states, magnetic ones included. The values in rev-vdW-DF2 and RPBE are such single points on r²SCAN+rVV10's structures, and not those methods' own minima or saddles. RPBE has no dispersion term, so can put a state that dispersion binds, as it does a large adsorbed molecule, far too high.", "search": "Paths were searched with the potential PET-MAD (PET-MAD-S 1.6, learned from r²SCAN without spin), with D3(BJ) added. From 4 choices of reacting atoms it relaxed 380 poses with the bonds half made, tried to climb from 10 of them to saddles, and drove the bonds from 40 other starts, and found 49 paths, repeats included. The choices were of these sorts: with F pulled along the terrace; with F pulled off the terrace. 9 of the lowest paths were then tried in DFT. Each saddle has a negative curvature in DFT, and was followed down on both sides. A lower path, or another reaction altogether, may exist. Beside those counts, a second search from 49 new starts, with another learned potential, offered DFT three further paths. DFT's choice at that stage came from it. A further search with the first potential set a terrace's F down all around the group, and pulled it in from 6 places where it came to rest. That gave no path, or none that looked clearly better, for DFT to follow. The path from those searches leaves out a move of over 1 Å on the terrace. So a learned potential tried 260 hops, turns and uptakes, in search of a whole route, with any minima that the terrace's symmetry or an exchange of like atoms relates taken as one. DFT sized 1 route, by a few steps of relaxation at new minima, and across the proposed modes of new saddles. The record gives the best that DFT then followed, with each saddle converged and followed down on both sides. Not every saddle's vibrations were calculated, and at those without, only a few directions were tested for a second negative curvature.", "zero_point_terms": "They are harmonic, from the vibrations of 9 atoms at and around the reacting bonds, with all the others held.", "warnings": "The optimiser's points go through the program's interface for dynamics, which can warn of a trajectory's energy whenever the search jumps to an unrelated structure. A real change of electronic state at a given structure shows against its single point, and is then listed as a doubt."}, "known_errors": ["This sort of step hasn't been checked against measurements. In a related check of 14 measured bonds of H, O, Cl and I atoms to metals, r²SCAN+rVV10 overbound by a mean 12% (28% in the four with a halogen), where RPBE erred by 5%.", "In 25 such steps whose site and path were searched again, from other seeds and harder, the barrier moved by a mean 0.09 eV (16%). It fell by 0.1 to 0.2 eV in four, and rose by 0.1 to 0.5 eV in six. ", "Energies are electronic ones, extrapolated to no smearing, with no zero-point, thermal or entropy terms and no spin–orbit coupling. They hold for this slab and coverage, and the slab's size wasn't varied for this case.", "The adatom stands for one that a step edge, an ion or earlier etching has supplied, and the cost of making it isn't included. Real metals often etch through a thicker reacted layer, or as dimers and trimers, which weren't calculated."], "doubts": ["The leaving molecule has an open shell, for which semilocal DFT without spin–orbit coupling is less sure. That bears only on the energies to the gas.", "Some of these results are doubtful; see the notes after them."], "reacting_bonds": {"mechanism_searched": "The adatom binds one more F, which may also stay bound to the terrace. The path ends at the adsorbed TaOF₂, if that has a minimum, and the desorption is then given only as an energy.", "bonds_to_form": ["Ta65–F68"], "bonds_free_to_break_or_stay": ["Ta49–F68", "Ta52–F68", "Ta53–F68"]}, "outcome": "Two saddles were found on the path. The step's largest rise is from the surface before the step to the products apart. At the path's end the new ligand is on 1 terrace atom.", "values": [{"quantity": "barrier", "definition": "The energy of saddle 2 less that of the surface before the step. It's the path's largest rise from a minimum to a later saddle.", "eV": {"r²SCAN+rVV10": 0.91, "rev-vdW-DF2": 0.8, "RPBE": 0.88}, "agreement": "The slab's 2 methods with dispersion span 0.11 eV, or 12% of r²SCAN+rVV10's value.", "zero_point_term_to_add_eV": {"r²SCAN+rVV10": -0.03}}, {"quantity": "reverse barrier", "definition": "The energy of saddle 2 less that of the path's end. It's the largest such rise on the way back from the path's end, from a minimum that has the new bond, and before any clearly lower one that lacks it.", "eV": {"r²SCAN+rVV10": 0.19, "rev-vdW-DF2": 0.23, "RPBE": 0.33}, "agreement": "The slab's 2 methods with dispersion span 0.04 eV, or 21% of r²SCAN+rVV10's value.", "zero_point_term_to_add_eV": {"r²SCAN+rVV10": -0.02}}, {"quantity": "largest rise", "definition": "Each method's own largest rise from one state to a later one, between the reactants and the products, among the states that it calculated. In r²SCAN+rVV10 it's from the surface before the step to the products apart.", "eV": {"r²SCAN+rVV10": 4.86, "rev-vdW-DF2": 4.23, "RPBE": 3.07}, "agreement": "The slab's 2 methods with dispersion span 0.63 eV, or 13% of r²SCAN+rVV10's value.", "zero_point_term_to_add_eV": {"r²SCAN+rVV10": -0.03}}, {"quantity": "reaction energy", "definition": "The energy of the products apart less that of the surface before the step. It's negative where the step releases energy. The surface after is the lowest of 4 relaxed forms.", "eV": {"r²SCAN+rVV10": 4.86, "rev-vdW-DF2": 4.23, "RPBE": 3.07}, "agreement": "The slab's 2 methods with dispersion agree on the sign, and span 0.63 eV, or 13% of r²SCAN+rVV10's value. RPBE, without dispersion, has the same sign as r²SCAN+rVV10.", "zero_point_term_to_add_eV": {"r²SCAN+rVV10": -0.03}}, {"quantity": "reaction energy before anything leaves", "definition": "The energy of the path's end less that of the surface before the step. The path's end may not be the adsorbed product's lowest form.", "eV": {"r²SCAN+rVV10": 0.72, "rev-vdW-DF2": 0.56, "RPBE": 0.55}, "agreement": "The slab's 2 methods with dispersion agree on the sign, and span 0.16 eV, or 22% of r²SCAN+rVV10's value. RPBE, without dispersion, has the same sign as r²SCAN+rVV10.", "zero_point_term_to_add_eV": {"r²SCAN+rVV10": -0.01}}, {"quantity": "desorption energy of what leaves", "definition": "The energy of the products apart less that of the path's end. It includes the surface's relaxation afterwards, and no barrier to it was searched for. The path's end may not be the adsorbed product's lowest form.", "eV": {"r²SCAN+rVV10": 4.14, "rev-vdW-DF2": 3.67, "RPBE": 2.52}, "agreement": "The slab's 2 methods with dispersion agree on the sign, and span 0.47 eV, or 11% of r²SCAN+rVV10's value. RPBE, without dispersion, has the same sign as r²SCAN+rVV10.", "zero_point_term_to_add_eV": {"r²SCAN+rVV10": -0.02}}, {"quantity": "reaction energy to the lowest adsorbed product found", "definition": "The energy of the lowest adsorbed product found, less that of the surface before the step. It came from a later check, which compared the minima that DFT had already met with any new ones that a learned potential proposed and DFT relaxed. No path to it is given. In it the adatom is on 4 terrace atoms, and has F at 1.88 Å (clear of the terrace), O at 1.90 Å (on 2 terrace atoms) and F at 2.00 Å (on 1 terrace atom).", "eV": {"r²SCAN+rVV10": 0.22, "rev-vdW-DF2": 0.1, "RPBE": 0.01}, "agreement": "The slab's 2 methods with dispersion agree on the sign, and span 0.12 eV, or 55% of r²SCAN+rVV10's value."}, {"quantity": "desorption energy from the lowest adsorbed product found", "definition": "The energy of the products apart less that of this adsorbed product. No barrier to it was searched for.", "eV": {"r²SCAN+rVV10": 4.64, "rev-vdW-DF2": 4.13, "RPBE": 3.06}, "agreement": "The slab's 2 methods with dispersion agree on the sign, and span 0.51 eV, or 11% of r²SCAN+rVV10's value. RPBE, without dispersion, has the same sign as r²SCAN+rVV10."}], "rate_constants": {"about": "log₁₀ of rates in s⁻¹ over one saddle at one site, by harmonic transition-state theory. Each takes its method's energies, and r²SCAN+rVV10's quantum vibrations of the atoms that the zero-point terms cover, with those under 50 cm⁻¹ raised to that. The spread is that of the methods with dispersion. It isn't the whole error, since tunnelling, other paths, anharmonic motion and the other atoms' entropy are left out. None is given where a barrier is too low for the theory, or from a molecule that the method binds by under 3kT. They haven't been checked against measurements, and aren't rates of growth or etching.", "tables": [{"of": "From the surface before the step over saddle 2. The products lie above this saddle, so the whole step can be far slower.", "rates": [{"celsius": 25, "log10_per_second": {"r²SCAN+rVV10": -2.2, "rev-vdW-DF2": -0.3, "RPBE": -1.6}, "spread_in_decades": 1.9}, {"celsius": 250, "log10_per_second": {"r²SCAN+rVV10": 4.4, "rev-vdW-DF2": 5.5, "RPBE": 4.7}, "spread_in_decades": 1.1}, {"celsius": 600, "log10_per_second": {"r²SCAN+rVV10": 7.9, "rev-vdW-DF2": 8.6, "RPBE": 8.1}, "spread_in_decades": 0.7}]}, {"of": "Backwards from the path's end over saddle 2.", "rates": [{"celsius": 25, "log10_per_second": {"r²SCAN+rVV10": 9.2, "rev-vdW-DF2": 8.5, "RPBE": 6.9}, "spread_in_decades": 0.7}, {"celsius": 250, "log10_per_second": {"r²SCAN+rVV10": 10.5, "rev-vdW-DF2": 10.1, "RPBE": 9.2}, "spread_in_decades": 0.4}, {"celsius": 600, "log10_per_second": {"r²SCAN+rVV10": 11.3, "rev-vdW-DF2": 11.0, "RPBE": 10.5}, "spread_in_decades": 0.3}]}]}, "notes": ["In the surface after the step the other adsorbed F atoms are in the lowest arrangement that was relaxed for this record, so the energies to the gas include their rearranging.", "rev-vdW-DF2's values are less sure, since the program warned of the surface before the step, saddle 1, saddle 2 and the path's end (density in vacuum).", "RPBE's values are less sure, since the program warned of saddle 1, saddle 2 and the path's end (density in vacuum)."], "states": {"about": "All of these are r²SCAN+rVV10's, unless a key names another method. An atom's number is its place in the cell, and a bonded neighbour is any atom within about 1.3 times the sum of the covalent radii, which at a saddle can be a mere contact. Energies count from the surface before the step, with any arriving gas far away. An imaginary wavenumber is from DFT's curvature along a direction that the optimiser's model gave, so its size is a lower limit. Atoms' moments are Hirshfeld's. Where a molecule has no bound empty level, its LUMO is a state of its box. A d band's centre is taken from 10 eV below the Fermi level to 5 eV above. The dipole is the whole cell's, and is positive where its positive end is on top.", "in_order": [{"state": "the surface before the step", "is": "a minimum", "energy_eV": 0.0, "lengths_Å": {"Ta65–F68": 3.72, "Ta49–F68": 2.19, "Ta52–F68": 2.24, "Ta53–F68": 2.23}, "bonded_neighbours_Å": {"Ta49": "F68 2.19, 11 Ta at 2.76 to 3.46", "Ta52": "F69 2.14, F75 2.18, F68 2.24, 10 Ta at 2.79 to 3.58", "Ta53": "F74 2.18, F68 2.23, F72 2.30, 10 Ta at 2.82 to 3.28", "Ta65": "F67 1.88, O66 1.91, Ta61 2.64, Ta49 2.84, Ta50 3.02, Ta62 3.14", "F68": "Ta49 2.19, Ta53 2.23, Ta52 2.24"}, "bader_charges_e": {"Ta49": 0.33, "Ta52": 0.65, "Ta53": 0.57, "Ta65": 1.14, "F68": -0.77}, "work_function_eV": 4.84, "d_band_centres_from_the_fermi_level_eV": {"Ta49": 0.57, "Ta52": 0.6, "Ta53": 0.63, "Ta65": 0.47}, "dipole_e_Å": 0.11}, {"state": "the path's start", "is": "a minimum", "energy_eV": 0.0, "lengths_Å": {"Ta65–F68": 3.72, "Ta49–F68": 2.19, "Ta52–F68": 2.24, "Ta53–F68": 2.23}}, {"state": "saddle 1", "is": "a saddle", "energy_eV": 0.52, "lengths_Å": {"Ta65–F68": 3.34, "Ta49–F68": 2.22, "Ta52–F68": 2.24, "Ta53–F68": 2.23}, "angles_deg": {"Ta49–F68–Ta65": 54, "Ta52–F68–Ta65": 111, "Ta53–F68–Ta65": 120}, "imaginary_wavenumber_per_cm": 124, "bonded_neighbours_Å": {"Ta49": "F68 2.22, 11 Ta at 2.70 to 3.32", "Ta52": "F75 2.15, F68 2.24, F69 2.28, 10 Ta at 2.82 to 3.33", "Ta53": "F74 2.17, F68 2.23, F72 2.30, 10 Ta at 2.82 to 3.31", "Ta65": "F67 1.89, O66 1.91, Ta49 2.70, Ta61 2.73, Ta50 3.01", "F68": "Ta49 2.22, Ta53 2.23, Ta52 2.24"}, "bader_charges_e": {"Ta49": 0.29, "Ta52": 0.59, "Ta53": 0.57, "Ta65": 1.09, "F68": -0.77}, "work_function_eV": 4.71, "dipole_e_Å": 0.2, "other_bonds_since_the_reactants": "Ta62–F70 and Ta63–F69 formed, and Ta62–Ta65 parted"}, {"state": "intermediate 1", "is": "a minimum", "energy_eV": 0.41, "lengths_Å": {"Ta65–F68": 3.25, "Ta49–F68": 2.23, "Ta52–F68": 2.24, "Ta53–F68": 2.22}, "other_bonds_since_the_reactants": "Ta61–O66, Ta62–F70 and Ta63–F69 formed, and Ta62–Ta65 parted"}, {"state": "saddle 2", "is": "a saddle", "energy_eV": 0.91, "lengths_Å": {"Ta65–F68": 2.24, "Ta49–F68": 2.22, "Ta52–F68": 3.28, "Ta53–F68": 2.39}, "angles_deg": {"Ta49–F68–Ta65": 74, "Ta52–F68–Ta65": 115, "Ta53–F68–Ta65": 137}, "imaginary_wavenumber_per_cm": 71, "bonded_neighbours_Å": {"Ta49": "F68 2.22, 11 Ta at 2.70 to 3.41", "Ta52": "F75 2.16, F69 2.24, 10 Ta at 2.77 to 3.36", "Ta53": "F74 2.18, F72 2.26, F68 2.39, 10 Ta at 2.82 to 3.36", "Ta65": "F67 1.90, F68 2.24, O66 1.90, Ta49 2.70, Ta50 2.74, Ta61 3.06", "F68": "Ta49 2.22, Ta65 2.24, Ta53 2.39"}, "bader_charges_e": {"Ta49": 0.2, "Ta52": 0.41, "Ta53": 0.53, "Ta65": 1.36, "F68": -0.79}, "work_function_eV": 4.79, "dipole_e_Å": 0.15, "other_bonds_since_the_reactants": "Ta61–O66, Ta62–F70 and Ta63–F69 formed, and Ta62–Ta65 parted"}, {"state": "the path's end", "is": "a minimum", "energy_eV": 0.72, "lengths_Å": {"Ta65–F68": 1.93, "Ta49–F68": 2.43, "Ta52–F68": 3.41, "Ta53–F68": 3.47}, "bonded_neighbours_Å": {"Ta49": "F68 2.43, 11 Ta at 2.77 to 3.31", "Ta52": "F75 2.15, F69 2.24, 10 Ta at 2.77 to 3.33", "Ta53": "F74 2.16, F72 2.26, 10 Ta at 2.78 to 3.33", "Ta65": "F67 1.89, F68 1.93, O66 1.92, Ta49 2.85, Ta50 2.89, Ta61 2.90", "F68": "Ta65 1.93, Ta49 2.43"}, "bader_charges_e": {"Ta49": 0.14, "Ta52": 0.39, "Ta53": 0.36, "Ta65": 1.57, "F68": -0.75}, "work_function_eV": 4.71, "dipole_e_Å": 0.2, "other_bonds_since_the_reactants": "Ta61–O66, Ta62–F70 and Ta63–F69 formed, and Ta62–Ta65 parted"}, {"state": "the surface after the step", "is": "a minimum", "bonded_neighbours_Å": {"Ta49": "F69 2.21, 10 Ta at 2.73 to 3.36", "Ta52": "F72 2.22, F70 2.28, 10 Ta at 2.73 to 3.36", "Ta53": "F76 2.21, 10 Ta at 2.73 to 3.36"}, "bader_charges_e": {"Ta49": 0.18, "Ta52": 0.32, "Ta53": 0.18}, "work_function_eV": 4.51, "dipole_e_Å": 0.35}, {"state": "the leaving gas", "is": "a molecule of TaOF₂", "lengths_Å": {"Ta65–F68": 1.87}, "bonded_neighbours_Å": {"Ta65": "O66 1.71, F68 1.87, F67 1.87", "F68": "Ta65 1.87"}, "bader_charges_e": {"Ta65": 2.34, "F68": -0.69}, "moments_muB": {"molecule": 1.0, "Ta65": 1.0}, "homo_lumo_gap_eV": {"r²SCAN+rVV10": 2.69}}]}, "structures": {"about": "Positions in Å of the reacting groups and the atoms that hold them, with the vacuum along +z. The minima and saddles are r²SCAN+rVV10's. The slab is periodic in its plane, so two bonded atoms may be printed a cell apart.", "the path's start": "Ta49 3.67 5.58 12.93; Ta50 2.87 8.22 12.94; Ta52 4.73 2.84 12.94; Ta53 6.61 5.43 12.94; Ta61 0.81 5.22 12.74; Ta62 -0.01 7.90 12.99; Ta65 1.80 6.25 14.96; O66 1.44 8.07 14.50; F67 2.12 5.24 16.52; F68 5.06 4.59 14.30", "saddle 1": "Ta49 3.74 5.43 12.90; Ta50 2.87 8.06 12.94; Ta52 4.72 2.73 12.93; Ta53 6.62 5.38 12.94; Ta61 0.88 5.31 12.89; Ta62 -0.06 8.05 12.96; Ta65 2.31 6.04 15.10; O66 1.36 7.55 14.41; F67 2.97 5.04 16.56; F68 5.13 4.44 14.31", "saddle 2": "Ta49 3.78 5.30 12.77; Ta50 2.94 8.10 12.88; Ta52 4.70 2.64 12.92; Ta53 6.59 5.42 12.97; Ta61 0.98 5.41 12.99; Ta62 0.00 8.06 12.98; Ta65 2.97 6.44 15.07; O66 1.38 7.21 14.36; F67 3.76 6.55 16.80; F68 4.92 5.40 14.68", "the path's end": "Ta49 3.85 5.34 12.87; Ta50 2.91 8.02 12.96; Ta52 4.70 2.69 12.92; Ta53 6.63 5.41 12.92; Ta61 0.94 5.40 13.00; Ta62 -0.06 8.09 12.92; Ta65 2.57 6.27 15.23; O66 1.23 7.25 14.25; F67 2.10 6.85 16.97; F68 4.09 5.09 15.27"}, "notes_on_the_results": {"doubts": ["The program warned of the electronic state or energy of saddle 2 (density in vacuum).", "The program warned of the electronic state or energy of the path's end (density in vacuum)."]}, "run_times": ["search for an adatom's site with the learned potential PET-MAD and D3(BJ), 2 runs (76 atoms): 285 to 307 s each on 16 vCPUs (AMD EPYC).", "r²SCAN+rVV10 relaxation, with the learned potential PET-MAD choosing the steps, 16 runs (72 to 76 atoms): 248 to 1,456 s each on 16 vCPUs (AMD EPYC, AMD EPYC 9755, Intel Xeon).", "r²SCAN+rVV10 single point, with a search for lower electronic states, 21 runs (72 to 76 atoms): 1,453 to 5,196 s each on 16 vCPUs (AMD EPYC, AMD EPYC 9755, Intel Xeon, Intel Xeon 6975P-C).", "r²SCAN+rVV10 relaxations of a molecule in the DFT code, from several shapes and spins (4 atoms): 553 s on 8 vCPUs (AMD EPYC).", "starts for a second search with the learned potential PET-MAD and D3(BJ), 2 runs (76 atoms): 136 to 139 s each on 8 vCPUs (Intel Xeon).", "searches for saddles and their ends with a learned potential, and not DFT, 7 runs (76 atoms): 17 to 35 s each on one shared H100.", "single points on a second search's paths with the learned potential PET-MAD and D3(BJ), 2 runs (76 atoms): 48 to 54 s each on 4 vCPUs (AMD EPYC).", "search for the step's paths with the learned potential PET-MAD and D3(BJ), 2 runs (76 atoms): 768 to 1,062 s each on 16 vCPUs (AMD EPYC).", "r²SCAN+rVV10 search for saddles and their ends in the DFT code, with the learned potential PET-MAD choosing the steps, 2 runs (76 atoms): 10,117 to 11,729 s each on 16 vCPUs (AMD EPYC 9755, Intel Xeon 6975P-C).", "relaxations with the learned potential PET-MAD and D3(BJ) (72 atoms): 455 s on 8 vCPUs (AMD EPYC).", "r²SCAN+rVV10 relaxation of a molecule in the DFT code, with the learned potential PET-MAD choosing the steps, 2 runs (4 atoms): 661 to 725 s each on 8 vCPUs (Intel Xeon).", "r²SCAN+rVV10 single point of a molecule in the DFT code, with a search for lower electronic states, 2 runs (4 atoms): 173 to 245 s each on 8 vCPUs (Intel Xeon).", "rev-vdW-DF2 single point of a molecule in the DFT code, with a search for lower electronic states (4 atoms): 45 s on 8 vCPUs (AMD EPYC 9755).", "RPBE single point of a molecule in the DFT code, with a search for lower electronic states (4 atoms): 20 s on 8 vCPUs (AMD EPYC 9755).", "rev-vdW-DF2 single point, with a search for lower electronic states, 2 runs (76 atoms): 1,376 to 1,480 s each on 16 vCPUs (Intel Xeon 6975P-C).", "RPBE single point, with a search for lower electronic states, 2 runs (76 atoms): 1,013 to 1,329 s each on 16 vCPUs (AMD EPYC 9755, Intel Xeon 6975P-C).", "rev-vdW-DF2 single points on 3 structures in the DFT code, with a search for lower electronic states (76 atoms): 5,078 s on 16 vCPUs (AMD EPYC 9755).", "RPBE single points on 3 structures in the DFT code, with a search for lower electronic states (76 atoms): 4,314 s on 16 vCPUs (AMD EPYC 9755).", "r²SCAN+rVV10 force constants by finite differences in the DFT code, 7 runs (72 to 76 atoms): 3,698 to 11,398 s each on 16 vCPUs (AMD EPYC 9755, Intel Xeon).", "r²SCAN+rVV10 force constants by finite differences in the DFT code (4 atoms): 265 s on 8 vCPUs (AMD EPYC 9755).", "search for paths from an adatom's other sides with the learned potential PET-MAD and D3(BJ) (76 atoms): 561 s on 16 vCPUs (Intel Xeon).", "relaxations with a learned potential, and not DFT (76 atoms): 1 s on one shared H100.", "r²SCAN+rVV10 rough relaxation of a proposed minimum in the DFT code, with the learned potential PET-MAD choosing the steps, 2 runs (76 atoms): 371 to 404 s each on 16 vCPUs (AMD EPYC 9755, Intel Xeon 6975P-C).", "r²SCAN+rVV10 rough relaxation of a proposed saddle across its mode in the DFT code, with the learned potential PET-MAD choosing the steps, 2 runs (76 atoms): 522 to 569 s each on 16 vCPUs (AMD EPYC 9755).", "a run of the DFT code that needed more memory (76 atoms): 3,892 s on 16 vCPUs (AMD EPYC 9755).", "r²SCAN+rVV10 single point, with a search for lower electronic states (76 atoms): 2,425 s on 32 vCPUs (AMD EPYC 9755).", "rev-vdW-DF2 single points on 4 structures in the DFT code, with a search for lower electronic states (76 atoms): 7,211 s on 16 vCPUs (AMD EPYC 9755).", "RPBE single points on 4 structures in the DFT code, with a search for lower electronic states (76 atoms): 11,745 s on 16 vCPUs (AMD EPYC 9755)."]}